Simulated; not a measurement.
{"formula": "Rb2Se2O7", "space_group": "C2/c", "property": "band gap", "method": {"name": "HSE06, without phonons or spin–orbit coupling, but for the values that name the coupling", "program": "dft"}, "notes": ["HSE06's band edges were sought on its k-mesh, at points where the ground state's bands lie at or near their edges, and where its own levels pointed to a narrower gap. So a place that symmetry doesn't fix is usually taken from those bands, and is only rough.", "Coordinates of k are in the reciprocal axes of the conventional cell."], "caution": "The crystal's structure or ground state is in some doubt; see the notes after the results.", "structure": {"cell": {"a": 13.161, "b": 7.807, "c": 7.807, "beta": 94.01}, "sites": [["Rb", "8f", 0.1453, 0.1457, 0.3601], ["Se", "8f", 0.1046, 0.3232, 0.8645], ["O", "4e", 0, 0.5656, 0.25], ["O", "8f", 0.0561, 0.2066, 0.0101], ["O", "8f", 0.1574, 0.2062, 0.7239], ["O", "8f", 0.1729, 0.4837, 0.9343]], "relaxed_in": "r²SCAN", "starting_structure": "a calculated one from the Materials Project"}, "values": {"band_gap_eV": 5.37, "gap_type": "indirect", "valence_top_at": "near k = (0.4, 0.42, 0.16)", "conduction_bottom_at": "Γ", "least_direct_gap_eV": 5.42, "least_direct_gap_at": "Γ", "band_gap_with_spin_orbit_eV": 5.37}, "ground_state": {"method": "r²SCAN", "program": "dft", "energy_above_hull_meV_per_atom": 0, "band_gap_eV": 4.07, "magnetic_order": "none"}, "notes_on_the_results": {"notes": ["Spin–orbit coupling doesn't change the gap in r²SCAN on this structure, and so is taken not to change HSE06's.", "The remaining notes are on the crystal's structure and ground state.", "Learned potentials relaxed some other structures of this formula and put them higher, and DFT didn't calculate them, so one may still be lower."], "on_the_method": {"known_error": "In our tests on crystals other than halides to which it gave 4 to 6 eV, HSE06 missed 14 measured band gaps by 0.4 eV on average, nearly always too narrow, and 28 edges of absorption by as much, either way."}}, "run_times": {"this_property": ["HSE06 single point with band energies (22 atoms, 18 k-points, bands at 5 k-points): 31 s on 16 vCPUs (AMD EPYC).", "r²SCAN+SOC single point with band energies (22 atoms, 24 k-points, with a search for the band edges over many further k-points): 24 s on 16 vCPUs (AMD EPYC).", "Together these used 15 vCPU-minutes.", "Of these, the runs added for a study of the band edges with spin–orbit coupling (methods run: r²SCAN+SOC) used 6.4 vCPU-minutes.", "A calculation may also rest on runs that weren't added for it."]}}